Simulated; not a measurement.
{"formula": "Hf3O3N2", "space_group": "Cm", "property": "point defect", "of": {"defect": "interstitial O"}, "method": {"name": "HSE06 supercell at one k-point, with the atoms held where r²SCAN left them after a search in PBEsol, and corrected for its size", "program": "VASP 6.6.1, with our DFT code for the band gap and the permittivities, and pydefect 0.10.1 for the correction"}, "notes": ["Charges from +4 to −2 were calculated, in a supercell of 80 atoms whose images lie 10.6 Å apart. There, at one mean-value k-point, away from Γ, VASP relaxed 24 defect structures with PBEsol, and then, with r²SCAN, the best at each charge that the defect held. A relaxation stops, often at its first step in the second functional, once it is predicted to gain under 4 meV more in the first or 8 meV in the second, and that gain is counted. One that runs out of steps may have up to 50 meV left. The size correction (after Kumagai and Oba) uses a static permittivity of 13 to 22 by axis.", "The remaining notes are on the crystal's structure and ground state.", "The gap in r²SCAN is typically 20 to 30% too narrow, by our tests."], "caution": "Some of these results are doubtful; see the notes after them.", "structure": {"cell": {"a": 10.568, "b": 3.988, "c": 10.609, "beta": 90.64}, "sites": [["Hf", "2a", 0, 0, 0], ["Hf", "2a", 0.0063, 0, 0.3844], ["Hf", "2a", 0.055, 0, 0.6908], ["Hf", "2a", 0.6798, 0, 0.1912], ["Hf", "2a", 0.7188, 0, 0.4992], ["Hf", "2a", 0.7263, 0, 0.8844], ["O", "2a", 0.1095, 0, 0.1823], ["O", "2a", 0.5532, 0, 0.0202], ["O", "2a", 0.6149, 0, 0.6883], ["O", "2a", 0.8179, 0, 0.3276], ["O", "2a", 0.9054, 0, 0.8198], ["O", "2a", 0.9073, 0, 0.5551], ["N", "2a", 0.1588, 0, 0.8652], ["N", "2a", 0.1623, 0, 0.5205], ["N", "2a", 0.5637, 0, 0.3606], ["N", "2a", 0.8168, 0, 0.0552]], "relaxed_in": "r²SCAN", "starting_structure": "a calculated one from the Alexandria database"}, "values": {"host_band_gap_eV": 4.55, "stable_charges": [4, 0, -2], "transition_levels": [{"charges": "+4/0", "above_valence_band_eV": 1.52, "below_conduction_band_eV": 3.03}, {"charges": "0/-2", "above_valence_band_eV": 2.24, "below_conduction_band_eV": 2.3}]}, "ground_state": {"method": "r²SCAN", "program": "our DFT code", "energy_above_hull_meV_per_atom": 58, "magnetic_order": "none"}, "notes_on_the_results": {"notes": ["VASP then ran HSE06 on eight of the defect's structures and on the perfect cell, with the atoms held. Those are the states that were stable in r²SCAN or might become so, and the hybrid hasn't tested any other charge. The valence-band top is the perfect cell's highest level, moved by r²SCAN's step from its k-point to the true top, and the gap of 4.5 eV is HSE06's by our DFT code. These values leave out spin–orbit coupling, which narrows the ground state's gap by 0.02 eV.", "As the Fermi level rises through the gap, the defect's charge goes from +4 to 0, then −2. (+4/0) lies 1.52 eV above the valence-band top and 3.03 eV below the conduction-band bottom. It takes more than one electron at once (negative U), and there the charge +3 lies 0.13 eV higher, +2 lies 2.35 eV higher and +1 lies 0.80 eV higher. (0/−2) lies 2.24 eV above the valence-band top and 2.30 eV below the conduction-band bottom. It takes more than one electron at once (negative U), and there the charge −1 lies 1.28 eV higher.", "Counting from the valence-band top, the study from r²SCAN's energies, in the same gap, has (+4/0) at 1.43 eV; (0/−2) at 2.10 eV.", "At a charge of −2, it has 2 Hf at 1.96 Å. At a charge of 0, it has 1 N at 1.54 Å, and one N atom has moved 0.7 Å away from it. At a charge of +4, it has 4 Hf at 2.12 to 2.34 Å, and one N atom has moved 2.9 Å away from it.", "Only its likeliest places were calculated, so a lower one may have been missed. At a charge of +4 it has pushed one N so far that it may have taken that atom's site, and left that atom as the interstitial. The two may then cost less apart. Only the nearest neighbours are listed, so longer bonds may be left out.", "HSE06 often makes so wide a gap too narrow, by a few tenths of an eV or, in the widest, by over 2 eV, so levels may lie further from one edge or both than is given, and one just inside the true gap may be missed.", "The remaining notes are on the crystal's structure and ground state.", "The crystal lies 58 meV per atom above another structure of this formula, one from our own calculations in space group Cmc2_1."], "on_the_method": {"known_error": "This sort of defect wasn't checked systematically, but donors' levels deeper than 0.1 eV were 0.3 eV from measured ones on average, and anion vacancies' 0.5 eV."}}, "run_times": {"this_property": ["Our DFT code, r²SCAN single point (16 atoms, 48 k-points): 26 s on 4 vCPUs (Intel Xeon).", "Our DFT code, HSE06 single point with band energies (16 atoms, 24 k-points, bands at 5 k-points): 3.0 min on 16 vCPUs (Intel Xeon).", "Our DFT code, r²SCAN single point with band energies (16 atoms, 96 k-points, bands at 4 k-points): 47 s on 4 vCPUs (Intel Xeon).", "Our DFT code, r²SCAN DFPT Γ-point phonons, permittivity and Born charges with their ground state (16 atoms, 48 k-points, further k-points of its own for the field's response): 94 s on 16 vCPUs (Intel Xeon).", "pydefect, finite-size charge corrections, 39 runs: 2 to 5 s each on 4 vCPUs, summing to 1.7 min.", "Its runs, timed or not, include those on the perfect crystal, and the semilocal search for the defect's structures."]}}